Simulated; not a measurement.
{"formula": "Li2CeSnS4", "space_group": "P2/m", "property": "magnetic ground state among collinear orders", "method": {"name": "r²SCAN", "program": "dft", "known_error": "On compounds of Ce, Yb and the actinides in our tests, it told rightly whether a magnet has a net moment or is an antiferromagnet in 29 of 41, and gave moments to 30 of 43 that have no magnetic order. Its competing phases and elements may have used any of our builds. Put on one zero, their energies agreed within 0.13 meV per atom in nine of ten, but about one magnetic run in fifty ended in another state."}, "notes": ["The moments are spins alone, and a site's is that within a sphere whose radius is about 0.4 of its atom's shortest bond.", "The values with spin–orbit coupling rest on a further run, with no atom moved and the spins started along c. All the others leave it out. A small change in Ce's spin doesn't show that the coupling matters little.", "The polarisation is averaged over about 0.1 eV.", "r²SCAN leaves the 4f electron of trivalent Ce at the Fermi level, which can make an insulator a metal. A partly filled 4f shell has several states in r²SCAN, and a calculation can end in one that is up to 0.1 eV per atom above the lowest.", "r²SCAN can give a metal moments that are too large, or that the real one lacks, and can choose the wrong order.", "The moment on Ce is the spin alone, without the orbital moment, which opposes the spin and is usually larger."], "caution": "Some of these results are doubtful; see the notes after them.", "values": {"magnetic_order": "ferromagnetic", "kind_of_order_is_decided_in_this_method": false, "net_moment_μB_per_formula_unit": 0.75, "magnetisation_T": 0.052, "site_moments_μB": {"Ce": 0.78}, "spin_polarisation_at_fermi_level_percent": 66, "with_spin_orbit": {"sizes_of_spin_moments_μB": {"Ce": 0.74}, "net_spin_moment_μB_per_formula_unit": 0.69}, "without_it_on_the_same_k_points": {"sizes_of_spin_moments_μB": {"Ce": 0.76}, "net_spin_moment_μB_per_formula_unit": 0.72}, "list_of_orders": [{"order": "spins opposed in none of the Ce–Ce pairs at 3.94 Å, none at 6.60 Å and half at 6.92 Å", "energy_meV_per_magnetic_atom": -0.1}, {"order": "spins opposed in none of the Ce–Ce pairs at 3.94 Å, all at 6.60 Å and all at 6.92 Å", "energy_meV_per_magnetic_atom": -0.1}, {"order": "spins opposed in none of the Ce–Ce pairs at 3.94 Å, none at 6.60 Å and all at 6.92 Å", "energy_meV_per_magnetic_atom": -0.1}, {"order": "spins opposed in none of the Ce–Ce pairs at 3.94 Å, half at 6.60 Å and half at 6.92 Å", "energy_meV_per_magnetic_atom": 0.0}, {"order": "parallel spins", "energy_meV_per_magnetic_atom": 0}, {"order": "spins opposed in all of the Ce–Ce pairs at 3.94 Å, none at 6.60 Å and none at 6.92 Å", "energy_meV_per_magnetic_atom": 4.0}]}, "structure": {"cell": {"a": 6.599, "b": 3.942, "c": 6.925, "beta": 110.49}, "sites": [["Li", "1a", 0, 0, 0], ["Li", "1f", 0, 0.5, 0.5], ["Ce", "1e", 0.5, 0.5, 0], ["Sn", "1g", 0.5, 0, 0.5], ["S", "2m", 0.2444, 0, 0.7408], ["S", "2n", 0.2432, 0.5, 0.2487]], "relaxed_in": "r²SCAN", "starting_structure": "a calculated one from the Alexandria database"}, "ground_state": {"method": "r²SCAN", "program": "dft", "energy_above_hull_meV_per_atom": 79}, "notes_on_the_results": {"notes": ["By their coarse meshes of k-points, the list's energies can be several meV off.", "The magnetic order is undecided, since the lowest states are too close to rank with confidence. One of them has opposed spins and no net moment, and the values are for another.", "This is the lowest state found from 12 collinear starts. The list's distances and energies, per Ce, are from rougher runs with fewer k-points, on the structure relaxed from parallel spins. With the full k-points, and relaxed only where that promised a gain, the best other state lies within 0.1 meV per Ce of it. The list leaves out further states, from 0.0 up."]}}